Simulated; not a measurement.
{"formula": "Ba3VO5", "space_group": "I4/mcm", "property": "infrared spectrum", "method": {"name": "PBEsol+U (U = 2.4 eV on V), from the harmonic vibrations at Γ and the Born charges", "program": "dft", "known_error": "In our tests of r²SCAN on 200 measured infrared and Raman lines of 41 crystals, half of the frequencies were within 1.6% and nine in ten within 7%, soft ones worst, but no intensity was compared with a measurement; none of those tests was in PBEsol+U."}, "notes": ["By symmetry, the optical modes are 3A1g + 2B1g + 4B2g + 6Eg, seen in Raman spectra alone; 5A2u + 8Eu, seen in infrared spectra alone; and 2A1u + 3A2g + 3B1u + B2u, seen in neither.", "The lines are at their harmonic, transverse frequencies, and a negative one is imaginary. Stability away from Γ wasn't calculated. Only some are described one by one, mostly the strongest. Intensities are areas, averaged over directions and for a mole of the formula as it's written. A relative one has the largest as 100, and is null where symmetry forbids the line. Brackets give the direction of the field that is absorbed. Only the main shares of the kinetic energy are given. A line with no motion named may still stretch bonds.", "The remaining notes are on the crystal's structure and ground state.", "r²SCAN+U can choose the wrong magnetic order, or give one to a crystal that really has none.", "A U can give moments to a compound with one d electron that really has none, as it does the metal SrVO₃, and VO₂, whose ions really pair."], "caution": "The crystal's structure or ground state is in some doubt; see the notes after the results.", "structure": {"cell": {"a": 7.27, "c": 11.89}, "sites": [["Ba", "4a", 0, 0, 0.25], ["Ba", "8h", 0.1796, 0.6796, 0], ["V", "4b", 0, 0.5, 0.25], ["O", "4c", 0, 0, 0], ["O", "16l", 0.1358, 0.6358, 0.344]], "relaxed_in": "r²SCAN+U (U = 1 eV on V)", "starting_structure": "a calculated one from the Materials Project"}, "values": {"infrared_active_lines": 13, "strongest_line_cm-1": null, "as_calculated_for_the_unstable_structure": {"strongest_line_cm-1": 642, "its_intensity_km_per_mol": 2172, "total_intensity_km_per_mol": 7129, "highest_polar_longitudinal_frequency_cm-1": 806, "lines": [{"frequency_cm-1": -137, "symmetry": "A1u", "relative_intensity": null, "raman_active": false, "kinetic_energy": "O 100%", "motion": "bends VO₄ groups"}, {"frequency_cm-1": -85, "symmetry": "B1g", "relative_intensity": null, "raman_active": true, "kinetic_energy": "O 100%", "motion": "bends VO₄ groups"}, {"frequency_cm-1": -79, "symmetry": "A2u (∥ c)", "relative_intensity": 17, "raman_active": false, "kinetic_energy": "O 50%, Ba 48%"}, {"frequency_cm-1": 116, "symmetry": "Eu (⊥ c)", "relative_intensity": 15, "raman_active": false, "kinetic_energy": "Ba 61%, O 28%"}, {"frequency_cm-1": 125, "symmetry": "Eu (⊥ c)", "relative_intensity": 44, "raman_active": false, "kinetic_energy": "Ba 60%, O 35%"}, {"frequency_cm-1": 168, "symmetry": "A2u (∥ c)", "relative_intensity": 25, "raman_active": false, "kinetic_energy": "Ba 51%, O 40%"}, {"frequency_cm-1": 239, "symmetry": "Eu (⊥ c)", "relative_intensity": 47, "raman_active": false, "kinetic_energy": "O 93%"}, {"frequency_cm-1": 642, "symmetry": "Eu (⊥ c)", "relative_intensity": 100, "raman_active": false, "kinetic_energy": "O 79%, V 21%", "motion": "stretches V–O antisymmetrically"}, {"frequency_cm-1": 736, "symmetry": "A2u (∥ c)", "relative_intensity": 60, "raman_active": false, "kinetic_energy": "O 63%, V 37%", "motion": "stretches V–O antisymmetrically"}, {"frequency_cm-1": 756, "symmetry": "B1u", "relative_intensity": null, "raman_active": false, "kinetic_energy": "O 100%", "motion": "stretches V–O symmetrically"}], "all_absorbing_lines_cm-1": [-79, 68, 105, 116, 125, 153, 168, 239, 258, 333, 349, 642, 736], "their_relative_intensities": [17, 10, 4, 15, 44, 0, 25, 47, 4, 0, 2, 100, 60]}}, "ground_state": {"method": "r²SCAN+U", "program": "dft", "energy_above_hull_meV_per_atom": 0, "magnetic_order": "antiferromagnetic", "kind_of_order_is_decided_in_this_method": false}, "notes_on_the_results": {"notes": ["Perturbation theory here doesn't take r²SCAN+U with spin, so the crystal was relaxed again in PBEsol+U, with a U of 2.4 eV on V. These results are for that crystal, and the structure that is given is the one from which it began. The new cell is 3.0% smaller, and its gap on the k-mesh is 0.99 eV.", "No line or strength counts as a value, since the structure is unstable.", "The Born charges, as means over directions and each element's atoms, are 2.83 for Ba, 3.48 for V and −2.39 for O.", "An imaginary frequency means that in PBEsol+U the crystal would distort along that vibration. Moving the atoms along the vibration at 137i cm⁻¹ would lower the space group to I422.", "The remaining notes are on the crystal's structure and ground state.", "The magnetic order is undecided, since the lowest states are too close to rank with confidence.", "The gap depends on the order: in r²SCAN+U and on the same k-points, another state, with a net moment of 1.0 μB per formula unit, has a gap that is 0.17 eV narrower."]}, "run_times": {"this_property": ["PBEsol+U single point, 5 runs (18 atoms, spin-polarised): from 11 s (16 k-points, light settings) to 81 s (128 k-points) on 4 vCPUs, summing to 2.4 min.", "PBEsol+U search for the lowest filling of the orbitals, 2 runs (18 atoms, 2×2×2 k-mesh, spin-polarised, light settings): 7 to 31 s each on 4 vCPUs (Intel Xeon).", "PBEsol+U relaxation (18 atoms, 75 k-points, spin-polarised, 7 steps): 98 s on 16 vCPUs (Intel Xeon).", "PBEsol+U single point with band energies, 2 runs (18 atoms, 128 k-points, spin-polarised): 16 s (bands at 19 k-points) and 44 s (bands at 62 k-points) on 16 vCPUs (AMD EPYC).", "PBEsol+U DFPT Γ-point phonons, permittivity and Born charges with their ground state (18 atoms, 75 k-points, 144-point k-mesh for the field's response in a reduced basis, spin-polarised): 9.7 min on 16 vCPUs (AMD EPYC).", "Together these used 3.5 vCPU-hours."]}}